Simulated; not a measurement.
{"film": "amorphous In–Ga–Zn oxide (In:Ga:Zn = 4:2:3)", "defect": "one added F", "series": "Added F atoms in amorphous In–Ga–Zn oxide (In:Ga:Zn = 4:2:3), from site to site", "method": "Plane-wave PAW DFT in our DFT code, at the one k-point (¼, ¼, ¼) and at the film's own fixed lattice. r²SCAN found the structures, with the middle of a smooth cutoff at 330 eV in the searches and then at 540 eV. HSE06, DD-PBE0 and HISS are single points at those structures, at 510 eV. DD-PBE0 has 1/ε∞ = 0.267 of exact exchange, by the film's calculated ε∞, and HISS is a double range-separated hybrid. An even number of electrons was relaxed without spin, and then tested for a lower magnetic state in r²SCAN, but not in the hybrids. \"HSE06, relaxed\" is no single point, but has each structure converged again in HSE06. At each charge DFT relaxed starting structures about the site. Where a first round of those gave a form of the wanted sort, with an even number of electrons, a learned potential proposed more. The lowest form of that sort was taken, which needn't be the lowest in the cell. Where hops were searched, it then settled, step by step, into any lower minimum that it reaches with its charge kept, either over less than 0.2 eV or, if that minimum is no hop away, by a way no higher than its lowest hop. The film wasn't annealed about it. Only the ion F⁻ was searched, between the film's atoms or in the place of an O that it pushes out. The first starts lay within about 3.5 Å of the chosen O, and were followed wherever they relaxed to. A formation energy has the Fermi level at the same method's conduction edge, counts F from ½F₂ at rest, and has Kumagai and Oba's correction for a charge's images. The edges are from a 2×2×2 mesh through Γ. Electrons that spread over more than a quarter of the atoms are the band's, and give no value. Atoms' charges and spins, lengths and harmonic wavenumbers are r²SCAN's, the last with all but the defect's own atoms held. A free energy adds the ideal gases, those atoms' modes and an O₂'s spin states, less the chosen O's three modes for each O of the film that those atoms include or replace, and no other change in the film's vibrations or edges. To see whether the glass itself had relaxed, each of r²SCAN's forms was undone and relaxed, which can miss a gain. A form one hop away wasn't, and may include one. It's the end of a hop that was recorded, and others may end lower. In, Ga and Zn count as bonded to O, F or N within 2.65, 2.35 and 2.5 Å, and to Cl within 0.35 more. Two anions are bonded within 2.1 Å, or 2.3 with Cl. A metal's count of O leaves out an added O₂. Its bond to O is broken or made if it passes that length by 0.15 Å on both sides. Coordinates are in Å from the middle of the defect's anions, or from the O that has most of a lone hole, as are a form's distances to the chosen site and to other forms. The film's change leaves out any atom that is added or taken out, with its bonds.", "film's_making": "The film is modelled by 6 cubic, periodic and stoichiometric cells of 168 atoms, with no surface and no hydrogen of their own. A learned potential cooled each from a melt, at 10 K/ps from 1,900 to 700 K, at no pressure. 2 more of this film's cells were dropped for beginning to crystallise. r²SCAN relaxed the cells to zero pressure, though a cube keeps a shear stress of about 1 GPa, and aged them: it put a vacancy (neutral, and +2) or a proton at each O, or a hydride beside each metal atom, relaxed, undid that and relaxed again, and kept any form that was over 0.04 eV lower with no O–O or metal–metal bond. A wider search can still find lower ones. A sputtered or ALD film isn't made so, and its structure may differ.", "known_errors": "At 30 sites of ten such defects in three compositions, r²SCAN's search was repeated with up to twice the starts and other random shakes. Of their 55 forms, 51 kept their energy within 0.05 eV. The other four differed by 0.3 to 0.5 eV (20 to 35% of r²SCAN's mean gap), two each way, so a search can miss a lower form. In cells four times as large, relaxed again in r²SCAN at the lower cutoff and with no new search, 55 formation energies moved by 0.13 eV, and 39 levels by 0.12 (root mean squares; both about 9% of that gap). Those of charged added O, of two holes and of two trapped electrons moved by up to 0.5. At the same structures, 16 r²SCAN levels differed in VASP by 0.04 eV, and 47 formation energies by 0.08 (root mean squares; 3 and 6% of that gap).", "lab_check": "No energy or level of this defect in an amorphous film was compared with a measurement, so those and their trends with composition are unchecked. In crystals, the enthalpies of making ZnF₂ and GaF₃ from their metals' oxides and F₂, with O₂ given off, were compared with measured ones, at 298 K and with r²SCAN's harmonic modes. HSE06's were 2.5% off (0.05 eV for each F; a root mean square), within our bar of 0.2 eV, r²SCAN's and DD-PBE0's 3%, and HISS's 6%. HSE06's gap of amorphous InGaZnO₄ is 21% under measured ones, and DD-PBE0's and HISS's are 8 to 9% over.", "cell": {"atoms": "In32 Ga16 Zn24 O96", "side_Å": 12.91, "film's_density_g/cm³": 6.04}, "site": "cell 5, site 96, an O that was chosen at random, apart from its cell's others", "cell's_gap_eV": {"r²SCAN": 1.12, "HSE06": 2.2, "DD-PBE0": 3.06, "HISS": 3.15, "HSE06, relaxed": 2.27}, "calculated_static_permittivity_in_the_correction": 13.1, "charges": [{"charge": "−1", "starting_structures": "45", "it_is": "a fluoride ion", "its_anions": [{"atom": "F", "its_metals_(and_how_many_O_each_has)": "Zn at 2.00 Å (4 O), In at 2.24 Å (5 O), In at 2.25 Å (6 O)", "Bader_charge_e": -0.79}], "from_the_chosen_site_Å": 5.03, "film's_change": {"furthest_move": "O by 0.67 Å", "move_over_0.5_Å": "1 O", "bonds_broken": "3 In–O", "bonds_made": "3 In–O and 1 Ga–O"}, "atoms_within_3.5_Å_xyz": "F 0.00 0.00 0.00; Zn -1.35 -0.99 -1.09; In -1.28 0.50 1.76; In 1.28 1.85 0.10; O -0.68 2.32 0.94; O 2.55 0.22 0.58; O -2.67 -0.12 0.35; O 0.20 -1.93 -2.00; O 0.28 -2.71 0.89; O 0.46 0.09 2.85; O 0.98 1.95 -2.07; O -1.90 0.43 -2.38; Zn 1.40 -2.88 -0.69; Ga -0.44 1.26 -3.06", "its_own_atoms'_wavenumbers_cm⁻¹": [395, 317, 205], "formation_energy_eV": {"r²SCAN": -2.83, "HSE06": -2.8, "DD-PBE0": -3.21, "HISS": -3.5, "HSE06, relaxed": -2.83}, "of_which_the_images'_correction_in_r²SCAN_eV": 0.09, "to_add_for_a_free_energy_eV": {"against": "1 bar of F₂", "100 °C": 0.33, "250 °C": 0.46}}], "note_on_the_runs": "A run of rough relaxations has up to four, with the time of all and the steps of the longest.", "run_times": ["rough r²SCAN relaxations of a search, in our DFT code, 13 runs (168 to 169 atoms): 63 to 1,170 s each on 4 vCPUs (AMD EPYC, Intel Xeon).", "relaxations with a learned potential, and not DFT (169 atoms): 8 s on one shared H100.", "r²SCAN relaxation and single point, in our DFT code, 3 runs (168 to 169 atoms): 181 to 261 s each on 8 vCPUs (AMD EPYC).", "single points in HSE06, DD-PBE0, HISS, with the search for lower states, in our DFT code (169 atoms): 42 s on one H100.", "HSE06 relaxation and single point, in our DFT code (169 atoms): 25 s on one H100.", "r²SCAN force constants by finite differences, in our DFT code, 2 runs (168 to 169 atoms): 210 to 224 s each on 8 vCPUs (AMD EPYC).", "the molecule F₂ in each method, with its modes, in our DFT code (2 atoms): 270 s on 8 vCPUs (AMD EPYC).", "rough r²SCAN relaxations of a search, in our DFT code (168 atoms): 48 s on 8 vCPUs (AMD EPYC).", "single points in HSE06, DD-PBE0, HISS, with the search for lower states, in our DFT code (168 atoms): 76 s on one H200.", "HSE06 relaxation and single point, in our DFT code (168 atoms): 23 s on one H200.", "single points in r²SCAN, HSE06, DD-PBE0, HISS, with the search for lower states, in our DFT code (168 atoms): 124 s on one H200.", "single points in HSE06, with the search for lower states, in our DFT code (168 atoms): 43 s on one H200."]}